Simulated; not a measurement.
{"formula": "LaMoO4", "space_group": "C2/c", "property": "surface energy and band edges", "of": {"face": "(1 1 0)", "termination": "La, with O at 0.14 Å beneath it as cut"}, "method": {"name": "r²SCAN+U (U = 2.7 eV on Mo) on a slab, with HSE06 for the band edges that are marked so", "program": "dft", "known_error": "Magnets with a gap are untested, and on ten faces of other crystals ionisation energies were on average 0.8 eV too low in r²SCAN and 0.4 eV off in HSE06, and up to 1.7 and 1.1 too low. No slab in those tests had a U."}, "notes": ["Those differ slightly, which adds to the error of any difference between the runs, and can by itself fail a check.", "The slab was started in the crystal's magnetic order, and no other was tried at the face.", "The moments are sizes, for each element's outermost atoms, however deep those lie. Each is within a sphere whose radius is about 0.4 of its atom's shortest bond, so a change in that bond at the face changes the value by that alone.", "The cut breaks 18.2 La–O (2.43 to 2.62 Å) bonds per nm², for the two new faces together.", "The slab is bare and stoichiometric. A learned potential (PET-OMat) chose its cut and starting positions, from which r²SCAN+U relaxed it, with its middle held. A reconstruction may have been missed.", "The remaining notes are on the crystal's structure and ground state.", "The gap in r²SCAN+U may be too narrow, but a U on Mo or W can also open a gap in a crystal that is really a metal.", "r²SCAN+U can choose the wrong magnetic order, or give one to a crystal that really has none.", "A U can give moments to a compound with one d electron that really has none, as it does the metal SrVO₃, and VO₂, whose ions really pair."], "caution": "Some of these results are doubtful; see the notes after them.", "values": {"surface_energy_J_per_m2": 0.96, "ionisation_energy_eV": 3.1, "electron_affinity_eV": 1.97, "ionisation_energy_hse06_eV": 3.08, "electron_affinity_hse06_eV": 1.64, "gap_at_face_eV": 1.12, "tensile_surface_stress_averaged_over_directions_N_per_m": 1.3, "outer_atoms_move_out_from_slab_middle_A": {"La": -0.32}, "moment_within_spheres_of_topmost_atoms_μB": {"Mo": 0.45}, "their_moment_within_spheres_in_the_crystal_μB": {"Mo": 0.48}}, "structure": {"cell": {"a": 7.211, "b": 11.551, "c": 5.152, "beta": 129.69}, "sites": [["La", "4e", 0, 0.1333, 0.25], ["Mo", "4e", 0, 0.5966, 0.25], ["O", "8f", 0.1381, 0.2986, 0.6446], ["O", "8f", 0.2298, 0.4655, 0.187]], "relaxed_in": "r²SCAN+U (U = 2.7 eV on Mo)", "starting_structure": "a calculated one from the Alexandria database", "slab": {"atoms": 96, "thickness_A": 20.0, "surface_cell": {"a": 6.81, "b": 10.3, "gamma": 109.8}}}, "ground_state": {"method": "r²SCAN+U", "program": "dft", "energy_above_hull_meV_per_atom": 10, "magnetic_order": "antiferromagnetic"}, "notes_on_the_results": {"notes": ["In HSE06 the crystal and the slab may have their open shells in different states, so its band edges are less sure.", "In the slab's middle, the orbitals that have a U started from the crystal's own filling. Near its faces they went on from a thinner slab's, which had started from that too. The free atoms were slightly shaken. Some or all of the outer Mo ions ended in another filling than the crystal's. The outer ions' other fillings weren't searched, and one may lie lower.", "Another cut of this face, which the learned potential puts about as low or lower, wasn't calculated to the end or failed a check.", "The remaining notes are on the crystal's structure and ground state.", "Learned potentials relaxed some other structures of this formula and put them higher, and DFT didn't calculate them, so one may still be lower.", "A U works against bonds between atoms of Mo or W, and favours moments in their place: in our tests with r²SCAN, it removed the pairs of MoO₂'s measured structure, and took the real La₂Mo₂O₇ from 9 to 67 meV per atom above the hull. Here such atoms have moments and lie near enough to bond, so those moments, the structure and any gap may be false, and the crystal may seem more stable than it is."]}, "run_times": {"this_property": ["The learned potential PET-OMat, first guess at the structure, which DFT may not use (24 atoms): 13 s on 4 vCPUs (AMD EPYC).", "The learned potential PET-OMat, screening and relaxations of candidate slabs, 4 runs: from 1.9 min (at most 96 atoms, 1 face) to 4.9 min (at most 96 atoms, 11 faces) on 16 vCPUs, summing to 14 min.", "r²SCAN+U relaxation in a fixed cell, 9 runs (spin-polarised): from 39 s (24 atoms, 30 k-points, 7 steps) to 5.3 min (72 atoms, 9 k-points, cell with vacuum, 8 steps) on 16 vCPUs (AMD EPYC), summing to 22 min.", "r²SCAN+U single point, 15 runs (spin-polarised): from 8 s (24 atoms, 40 k-points) to 2.6 min (72 atoms, 15 k-points, cell with vacuum) on 16 vCPUs (AMD EPYC), summing to 14 min.", "r²SCAN+U single point with band energies, 4 runs (spin-polarised): from 7 s (24 atoms, 24 k-points, bands at 1 k-point) to 5.7 min (72 atoms, 12 k-points, bands at 29 k-points, cell with vacuum) on 16 vCPUs (AMD EPYC), summing to 15 min.", "HSE06 single point with band energies (24 atoms, 24 k-points, bands at 3 k-points, spin-polarised): 52 s on 16 vCPUs (AMD EPYC).", "PBEsol+U single point, 2 runs (24 atoms, 8 k-points, spin-polarised): 7 to 11 s each on 4 vCPUs (Intel Xeon).", "PBEsol+U search for the lowest filling of the orbitals (24 atoms, 8 k-points, spin-polarised, light settings): 48 s on 4 vCPUs (AMD EPYC 9R45).", "HSE06 single point with band energies (24 atoms, 24 k-points, bands at 3 k-points, spin-polarised): 7.6 min on 16 vCPUs (AMD EPYC).", "HSE06 single point, 2 runs (48 atoms, 6 k-points, spin-polarised, cell with vacuum): 40 to 63 min each on 16 vCPUs (AMD EPYC).", "HSE06 single point (72 atoms, 4 k-points, spin-polarised, cell with vacuum): 43 min on 32 vCPUs (AMD EPYC).", "r²SCAN+U relaxation in a fixed cell (72 atoms, 6 k-points, spin-polarised, cell with vacuum, 15 steps): 54 min on 16 vCPUs (AMD EPYC).", "Together these used 84 vCPU-hours.", "These runs were for 4 cuts of its faces together."]}}